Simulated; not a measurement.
{"formula": "Ti3N2", "space_group": "P-3m1", "property": "optical response and colour of a metal", "method": {"name": "r²SCAN", "program": "dft", "known_error": "In our tests on 21 metals, its reflectance near 633 nm missed the measured one by 4 percentage points in the median, but by 19 to 28 in copper, TiN and AuAl₂, and in an earlier test by 38 in VN."}, "notes": ["The spectrum is that of independent particles, without local fields or spin–orbit coupling. The free electrons' damping isn't calculated, but taken as 0.1 eV. The transitions between bands are smeared by 0.1 eV, and their lifetimes, which would smooth peaks and dips, are left out.", "A reflectance is a flat surface's at normal incidence, and the colour is that of its mirror reflection in daylight. They and ε are means over polarisations. The film is free-standing and has that mean ε, and the sunlight is AM1.5G. The sphere is far smaller than the wavelength, and a value for a range is a mean over photon energy.", "These are the figures of the magnetic order that is given, and can change much with that order. The plasma energy and colour can be far off if the moments are false.", "The lowest plasmon is taken as the first energy at which ε₁ rises through zero with an ε₂ under 2, or under 5 if that zero is sharp. The strongest peak of energy loss can lie far higher. Over 8 eV ε₁ often grazes zero, so the plasmon can be many eV wide, and another zero could have counted. Its energy hasn't been tested against measurement."], "caution": "The crystal's structure or ground state is in some doubt; see the notes after the results.", "structure": {"cell": {"a": 3.011, "c": 7.171}, "sites": [["Ti", "1a", 0, 0, 0], ["Ti", "2d", "1/3", "2/3", 0.326], ["N", "2d", "1/3", "2/3", 0.8268]], "relaxed_in": "r²SCAN", "starting_structure": "a calculated one from the Alexandria database"}, "values": {"unscreened_plasma_energy_of_free_electrons_eV": 3.56, "polarisation_of_plasmon_and_onset": "none, as they are those of the mean ε", "lowest_plasmon_eV": 14.3, "interband_onset_eV": null, "reflectance_percent": {"450 nm": 58, "550 nm": 60, "633 nm": 60, "650 nm": 60}, "permittivity_at_633_nm": {"ε1": -4.8, "ε2": 25}, "interband_ε2": {"0.5 eV": 75, "0.75 eV": 45, "1 eV": 32, "1.25 eV": 31, "1.5 eV": 30, "2 eV": 24, "3 eV": 9.9, "5 eV": 5.8}, "plasmonic_quality_−ε1/ε2_at_633_nm": 0.19, "colour_CIELAB": {"L*": 82, "a*": 0, "b*": 3, "C*": 3}, "sunlight_absorbed_by_an_opaque_piece_percent": 39, "daylight_through_a_10_nm_film_percent": 22, "width_of_hyperbolic_range_eV": 0.0, "absorption_of_a_small_sphere_in_water_um2_per_um3": {"400 to 700 nm": 18, "700 to 1350 nm": 4.6}, "mean_interband_ε2_from_800_to_2500_nm": 39}, "ground_state": {"method": "r²SCAN", "program": "dft", "energy_above_hull_meV_per_atom": 86, "magnetic_order": "ferromagnetic", "kind_of_order_is_decided_in_this_method": false}, "notes_on_the_results": {"notes": ["The free electrons' plasma energy is 3.56 eV (3.5 across c and 3.6 along c). The mean ε₁ first rises through zero at 1.07 eV, but with an ε₂ of 32 that is too damped to count as a plasmon. The lowest zero that is sharp, or has little loss, is the plasmon at 14.30 eV.", "Up to 8 eV, the mean ε₂ of the transitions between bands has a local peak of 7.9 at 5.9 eV. It is already over 1 at 0.3 eV, the lowest energy that is looked at, so no onset is given. A clear window, in which it stays under 1 just above the plasmon, is looked for only where the plasmon lies under 5 eV.", "At 633 nm, depending on the polarisation, it reflects 58% across c and 65% along c, a contrast of 6 points by the unrounded values.", "Between 0.5 and 5 eV, a small sphere of it in water absorbs with its most prominent peak at 4.24 eV, where its cross-section for each volume is 64 μm² per μm³ and ε is −1.0 + 5.5i for the polarisation that absorbs most. The sphere's plasmon needs ε₁ near −3.5 and a small ε₂.", "From 1.05 eV to 1.45 eV, ε₁ is negative for one polarisation and positive for another, and that is the widest of several such stretches. But to count as hyperbolic it has to be larger in size than ε₂ in both, and no such range is 0.05 eV wide. Within that stretch it comes nearest at 1.32 eV, where ε is −0.81 + 30i across c and 5.6 + 34i along c.", "The remaining notes are on the crystal's structure and ground state.", "Another structure of this formula, one built by analogy with a form of Hf₃N₂, in space group R-3m, lies 76 meV per atom below the crystal.", "The magnetic order is undecided, since a rougher run with opposed spins, which are slight within the atomic spheres, ended near or below parallel spins and wasn't followed up. DFT often gives a metal weak moments that the real one lacks, so this one's may not be real."]}, "run_times": {"this_property": ["r²SCAN single point with independent-particle optics (5 atoms, 1,792 k-points, 59 bands, k·p interpolation between the k-points, spin-polarised): 61 s on 4 vCPUs (AMD EPYC)."]}}